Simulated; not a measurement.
{"formula": "Li4RhZrO6", "space_group": "C2", "property": "electric field gradients and quadrupole couplings", "method": {"name": "r²SCAN", "program": "dft", "known_error": "In our tests on 74 crystals, none a known magnet or with a U, 83 quadrupole couplings lay typically 10% from the measured ones, but small ones can be far off, and in four salts with nearly degenerate d orbitals Fe's Mössbauer splittings were mostly 1.6 to 3 times too large."}, "notes": ["The gradients are for atoms at rest. Vzz is the tensor's principal value of largest size. A coupling is the size of eQVzz/h, for the isotope's tabulated quadrupole moment Q (Stone, IAEA, INDC(NDS)-0833, 2021). A site's number counts its element's sites in the structure's order.", "The remaining notes are on the crystal's structure and ground state.", "r²SCAN can choose the wrong magnetic order, or give one to a crystal that really has none."], "caution": "Some of these results are doubtful; see the notes after them.", "structure": {"cell": {"a": 5.175, "b": 8.994, "c": 5.169, "beta": 108.62}, "sites": [["Li", "2a", 0, 0, 0], ["Li", "2a", 0, 0.3129, 0], ["Li", "2a", 0, 0.6856, 0], ["Li", "2b", 0, 0.1617, 0.5], ["Rh", "2b", 0, 0.8282, 0.5], ["Zr", "2b", 0, 0.4989, 0.5], ["O", "4c", 0.235, 0.6673, 0.744], ["O", "4c", 0.2417, 0.8319, 0.2666], ["O", "4c", 0.2401, 0.9861, 0.7359]], "relaxed_in": "r²SCAN", "starting_structure": "a calculated one from the Open Quantum Materials Database"}, "values": {"sites": {"Li1": {"Vzz_1e21_V_per_m2": 0.104, "asymmetry": 0.88, "Vzz_axis": "at 86° to its shortest bond (to O)", "isotope": "7Li", "quadrupole_coupling_size_MHz": 0.1, "highest_NQR_line_MHz": 0.056}, "Li2": {"Vzz_1e21_V_per_m2": 0.128, "asymmetry": 0.33, "Vzz_axis": "towards a neighbouring O", "isotope": "7Li", "quadrupole_coupling_size_MHz": 0.124, "highest_NQR_line_MHz": 0.063}, "Li3": {"Vzz_1e21_V_per_m2": -0.089, "asymmetry": 0.54, "Vzz_axis": "at 82° to its shortest bond (to O)", "isotope": "7Li", "quadrupole_coupling_size_MHz": 0.087, "highest_NQR_line_MHz": 0.045}, "Li4": {"Vzz_1e21_V_per_m2": -0.062, "asymmetry": 0.69, "Vzz_axis": "at 51° to its shortest bond (to O)", "isotope": "7Li", "quadrupole_coupling_size_MHz": 0.06, "highest_NQR_line_MHz": 0.032}, "Rh": {"Vzz_1e21_V_per_m2": -16.5, "asymmetry": 0.02}, "Zr": {"Vzz_1e21_V_per_m2": 2.38, "asymmetry": 0.41, "isotope": "91Zr", "quadrupole_coupling_size_MHz": 10.1, "highest_NQR_line_MHz": 2.94}, "O1": {"Vzz_1e21_V_per_m2": 9.7, "asymmetry": 0.12, "isotope": "17O", "quadrupole_coupling_size_MHz": 6.0, "highest_NQR_line_MHz": 1.8}, "O2": {"Vzz_1e21_V_per_m2": 8.32, "asymmetry": 0.62, "isotope": "17O", "quadrupole_coupling_size_MHz": 5.15, "highest_NQR_line_MHz": 1.45}, "O3": {"Vzz_1e21_V_per_m2": 10.4, "asymmetry": 0.16, "isotope": "17O", "quadrupole_coupling_size_MHz": 6.42, "highest_NQR_line_MHz": 1.92}}}, "ground_state": {"method": "r²SCAN", "program": "dft", "energy_above_hull_meV_per_atom": 29, "magnetic_order": "ferromagnetic", "kind_of_order_is_decided_in_this_method": false}, "notes_on_the_results": {"notes": ["The gradients are those of the magnetic state, whose order, uneven filling of the orbitals or slight distortion can give a site a gradient or an asymmetry that the structure's symmetry forbids. Where it makes a site's atoms differ, the largest is given. Vzz runs from +8.19 to +9.70 at O1 and from +8.8 to +10.4 at O3. An NQR line leaves out the hyperfine field of that order, which would split it.", "Where the asymmetry is near 1, Vzz's sign and axis say little.", "The remaining notes are on the crystal's structure and ground state.", "The magnetic order is undecided, since an order that lay near or below parallel spins in rougher runs has no final run on this structure.", "A distortion to a lower symmetry strains the crystal by up to 0.3% and shifts atoms by up to 0.05 Å, which is averaged out in the structure that is given.", "Without a U, the gap in r²SCAN of a compound with moments on an open d shell can be several times too narrow.", "The ground state leaves out spin–orbit coupling, which is strong on Rh, and can change or remove the moments, and with them the order and any gap."]}, "run_times": {"this_property": ["r²SCAN single point with electric field gradients (24 atoms, 196 k-points, spin-polarised): 82 s on 16 vCPUs (Intel Xeon)."]}}